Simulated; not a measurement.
{"formula": "CaYMo2O8", "space_group": "I-4", "property": "dielectric response", "method": {"name": "r²SCAN+U (U = 2.7 eV on Mo) finite displacements for the vibrations and the Born charges, by forces and Berry phases, and HSE06 perturbation theory for the electronic permittivity, at 0 K, in its magnetic order and averaged over that order's domains", "program": "dft", "known_error": "In our tests of this method on magnetic insulators in which HSE06 gave a value, most of them with a U, the electronic permittivity was typically 5% from the measured one (12 crystals, whose mean errors reached 10%), and the static one typically 7% (15, many measured at room temperature, whose mean errors reached 21%), but no tested crystal had a moment on a 4d or 5d metal."}, "notes": ["Perturbation theory here doesn't take r²SCAN with spin, so the electronic permittivity is HSE06's, on the same structure.", "The indices and the reflectance, at normal incidence, hold well below the gap and above the vibrations, and the polarisability is by Clausius and Mossotti's relation. A single permittivity is a mean over directions, and the single index and the reflectance follow from the mean electronic permittivity. The principal indices are listed lowest first, and the birefringence is their spread.", "Tensors have x along a and y in the plane of a and b, and a Born tensor is that of the atom at its site's listed position, with a row for each direction of the field. An element's sites are numbered in the structure's order.", "The listed frequencies are harmonic, at Γ and transverse, with each degenerate set given once. Stability away from Γ wasn't calculated.", "The static permittivity is for a cell that keeps its shape, so it leaves out any part from a piezoelectric strain.", "The remaining notes are on the crystal's structure and ground state.", "The gap in r²SCAN+U may be too narrow, but a U on Mo or W can also open a gap in a crystal that is really a metal.", "r²SCAN+U can choose the wrong magnetic order, or give one to a crystal that really has none.", "A U can give moments to a compound with one d electron that really has none, as it does the metal SrVO₃, and VO₂, whose ions really pair."], "caution": "Some of these results are doubtful; see the notes after them.", "structure": {"cell": {"a": 5.195, "c": 11.231}, "sites": [["Ca", "2a", 0, 0, 0], ["Y", "2c", 0, 0.5, 0.25], ["Mo", "2b", 0, 0, 0.5], ["Mo", "2d", 0, 0.5, 0.75], ["O", "8g", 0.1589, 0.2414, 0.4148], ["O", "8g", 0.1729, 0.7568, 0.8311]], "relaxed_in": "r²SCAN+U (U = 2.7 eV on Mo)", "starting_structure": "a calculated one from the Alexandria database"}, "values": {"static_permittivity": 15.0, "electronic_permittivity": 4.27, "ionic_permittivity": 10.7, "refractive_index": 2.07, "principal_refractive_indices": [2.058, 2.069, 2.069], "birefringence": 0.011, "reflectance_below_the_gap": 0.121, "electronic_polarisability_Å3_per_formula_unit": 18.9, "static_permittivity_tensor": [[14.9, 0, 0], [0, 14.9, 0], [0, 0, 15.1]], "electronic_permittivity_tensor": [[4.28, 0, 0], [0, 4.28, 0], [0, 0, 4.24]], "born_charges_e": [{"site": "Ca", "mean": 2.81, "tensor": [[2.87, 0.12, 0], [-0.12, 2.87, 0], [0, 0, 2.68]]}, {"site": "Y", "mean": 4.43, "tensor": [[4.8, 0.28, 0], [-0.28, 4.8, 0], [0, 0, 3.69]]}, {"site": "Mo1", "mean": 5.02, "tensor": [[4.91, -0.46, 0], [0.46, 4.91, 0], [0, 0, 5.25]]}, {"site": "Mo2", "mean": 4.91, "tensor": [[4.84, -0.09, 0], [0.09, 4.84, 0], [0, 0, 5.05]]}, {"site": "O1", "mean": -2.02, "tensor": [[-1.68, -0.72, 0.55], [-0.82, -2.36, 0.92], [0.53, 1.05, -2.04]]}, {"site": "O2", "mean": -2.27, "tensor": [[-2.17, -1.02, -0.54], [-0.99, -2.51, -0.42], [-0.6, -0.73, -2.13]]}], "infrared_active_frequencies_cm-1": [96, 133, 145, 153, 192, 218, 221, 225, 311, 329, 336, 401, 409, 431, 642, 685, 785, 807], "permittivity_that_each_adds": [0.31, 0.42, 0.11, 3.15, 0.23, 0.23, 1.87, 1.37, 0.27, 0.03, 0.82, 0.0, 0.05, 0.24, 0.36, 0.78, 0.37, 0.12], "other_optical_frequencies_cm-1": [220, 268, 329, 473, 797, 881], "highest_polar_longitudinal_frequency_cm-1": 887}, "ground_state": {"method": "r²SCAN+U", "program": "dft", "energy_above_hull_meV_per_atom": 28, "magnetic_order": "antiferromagnetic"}, "notes_on_the_results": {"notes": ["Of the 10.7 that the ions add to the mean permittivity, 3.15 comes from the vibration at 153 cm⁻¹ (kinetic energy 76% O and 16% Y), 1.87 from that at 221 cm⁻¹ (55% O and 41% Y) and 1.37 from that at 225 cm⁻¹ (67% Ca and 18% Mo). The lowest vibration that adds 0.1 or more is at 96 cm⁻¹ (71% Mo and 18% O), and adds 0.31. The polar vibrations' mean frequency, weighted by what each adds and taken over inverse squares, is 193 cm⁻¹.", "The lowest optical vibration's kinetic energy is 71% Mo and 18% O, and the highest one's 100% O.", "Where the gap without exact exchange is narrow or closed, as it is here, HSE06's electronic permittivity can be far off.", "For comparison, the crystal was relaxed again and calculated wholly in PBEsol, with a U of 4.38 eV on Mo. Its volume there is 3.3% smaller, and its space group is C2. Its gap on the k-mesh is then 1.02 eV. That gives a mean electronic permittivity of 5.01 and a static one of 19.8, with the lowest vibration at 118 cm⁻¹. That relaxation, and any run in PBEsol with phonons or Berry phases, count in this record's times, but not in its values."]}, "run_times": {"this_property": ["r²SCAN+U finite-difference Γ-point phonons with their ground state (24 atoms, 90 k-points, spin-polarised): 92 min on 16 vCPUs (Intel Xeon).", "r²SCAN+U single point with Berry-phase polarisation, 73 runs (24 atoms, 168 k-points, spin-polarised): 42 s to 4.0 min each on 16 vCPUs, summing to 2.3 h.", "HSE06 single point (24 atoms, 30 k-points, spin-polarised): 5.5 min on 16 vCPUs (AMD EPYC).", "HSE06 DFPT permittivity and Born charges with their ground state (24 atoms, 30 k-points, further k-points of its own for the field's response, spin-polarised): 20 min on 32 vCPUs (Intel Xeon).", "PBEsol+U single point, 3 runs (24 atoms, spin-polarised): from 12 s (40 k-points) to 58 s (140 k-points) on 16 vCPUs (AMD EPYC), summing to 87 s.", "PBEsol+U single point, 2 runs (24 atoms, 24 k-points, spin-polarised, light settings): 18 to 21 s each on 4 vCPUs (AMD EPYC).", "PBEsol+U search for the lowest filling of the orbitals, 2 runs (24 atoms, 12 k-points, spin-polarised, light settings): 16 to 88 s each on 4 vCPUs (AMD EPYC).", "PBEsol+U relaxation, 2 runs (24 atoms, spin-polarised): 28 s (72 k-points, 2 steps) and 54 s (40 k-points, 14 steps) on 16 vCPUs (AMD EPYC).", "PBEsol+U single point with band energies, 3 runs (24 atoms, 140 k-points, spin-polarised): from 46 s (bands at 30 k-points) to 70 s (bands at 131 k-points) on 16 vCPUs (AMD EPYC), summing to 2.8 min.", "PBEsol+U DFPT Γ-point phonons, permittivity and Born charges with their ground state (24 atoms, 90 k-points, further k-points of its own for the field's response, spin-polarised): 19 min on 16 vCPUs (Intel Xeon).", "Together these used 81 vCPU-hours."]}}